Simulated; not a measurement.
{"formula": "Na2YOsO6", "space_group": "P2_1/c", "property": "relaxed structure and formation energy", "method": {"name": "r²SCAN", "program": "dft", "known_error": "On oxides and halides in our tests, it missed measured formation enthalpies by 0.07 eV per atom and volumes by 1% on average. Its competing phases and elements may have used any of our builds. Put on one zero, their energies agreed within 0.13 meV per atom in nine of ten, but about one magnetic run in fifty ended in another state."}, "notes": ["A learned potential took the relaxation's first steps, and DFT finished it. No distortion of lower symmetry was looked for, except any that an order of spins or orbitals brings, so the crystal may be unstable against one.", "The values with spin–orbit coupling rest on a further run, with no atom moved and the spins started along c. All the others leave it out.", "The hull is built from a list of measured and predicted phases of these elements, in the same method. Most of those were relaxed by a learned potential and then loosely by DFT, which in a few left the potential's cell as it was.", "In our tests the cohesive energies of 22 transition metals missed by 0.4 eV per atom on average, and a compound carries its elements' errors in proportion.", "The states at the Fermi level are averaged over about 0.1 eV.", "A label such as O1 counts that element's sites, in the structure's order.", "The formation energy is relative to bcc Na, hcp Y (ferromagnetic in r²SCAN, unlike the real metal; the moments lower that metal by about 40 meV per Y atom), hcp Os and O₂ molecules.", "Our list of phases has no other structure of this formula, so none was compared.", "Without a U, r²SCAN can turn an insulating oxide or halide with moments into a metal.", "The magnetic orders were compared without spin–orbit coupling, which is strong on Os, and can change which is lowest.", "r²SCAN can give a metal moments that are too large, or that the real one lacks, and can choose the wrong order."], "caution": "Some of these results are doubtful; see the notes after them.", "values": {"formation_energy_eV_per_atom": -2.059, "energy_above_hull_meV_per_atom": 18, "cohesive_energy_eV_per_atom": 5.2, "band_gap_eV": 0.0, "states_at_fermi_level_per_eV_per_atom": 0.32, "unenhanced_sommerfeld_coefficient_mJ_per_K2_per_mol_of_atoms": 0.76, "density_g_per_cm3": 5.58, "volume_Å3_per_atom": 12.54, "magnetic_order": "antiferromagnetic", "kind_of_order_is_decided_in_this_method": false, "net_moment_μB_per_formula_unit": 0.0, "formation_energy_with_spin_orbit_eV_per_atom": -2.064, "band_gap_with_spin_orbit_eV": 0.0, "states_at_fermi_level_with_spin_orbit_per_eV_per_atom": 0.3, "dimensions_of_bonding": 3, "is_polar": false, "nearest_neighbours_Å": {"Os–O": 1.87, "Y–O": 2.22, "Na–O": 2.38}, "neighbours": {"Na": "8 O at 2.38 to 2.81 Å [2 more O at 3.24 to 3.27 Å]", "Y": "6 O (2 at 2.22, 2 at 2.23 and 2 at 2.24 Å) [YO₆ octahedron]", "Os": "6 O (2 at 1.87 and 4 at 1.88 Å) [OsO₆ octahedron]", "O1": "1 Os at 1.88 Å, 1 Y at 2.23 Å and 2 Na at 2.38 and 2.52 Å", "O2": "1 Os at 1.87 Å, 1 Y at 2.22 Å and 3 Na (1 at 2.39, 1 at 2.70 and 1 at 2.81 Å)", "O3": "1 Os at 1.88 Å, 1 Y at 2.24 Å and 3 Na (1 at 2.40, 1 at 2.69 and 1 at 2.80 Å)"}, "shortest_distances_of_other_pairs_Å": {"Na–Y": 3.28, "Na–Os": 3.28, "Na–Na": 3.89, "Y–Os": 3.97}, "lowest_mixture_of_other_formulas": [{"formula": "Na3OsO5", "space_group": "P3_121", "share_of_atoms": 0.45, "formation_energy_eV_per_atom": -1.554, "structure_is_from": "the Materials Project"}, {"formula": "Y6OsO12", "space_group": "R-3", "share_of_atoms": 0.317, "formation_energy_eV_per_atom": -3.332, "structure_is_from": "OQMD"}, {"formula": "Na2OsO5", "space_group": "Cc", "share_of_atoms": 0.133, "formation_energy_eV_per_atom": -1.409, "structure_is_from": "Alexandria"}, {"formula": "NaOsO4", "space_group": "I4_1/a", "share_of_atoms": 0.1, "formation_energy_eV_per_atom": -1.349, "structure_is_by_analogy": true}], "energy_above_that_mixture_meV_per_atom": 18}, "structure": {"cell": {"a": 5.554, "b": 5.678, "c": 9.66, "beta": 124.61}, "sites": [["Na", "4e", 0.2599, 0.0413, 0.7499], ["Y", "2a", 0, 0, 0], ["Os", "2d", 0.5, 0, 0.5], ["O", "4e", 0.1855, 0.0263, 0.2734], ["O", "4e", 0.2702, 0.6838, 0.0439], ["O", "4e", 0.3709, 0.2273, 0.049]], "relaxed_in": "r²SCAN", "before_relaxation": {"source": "a calculated one from the Alexandria database", "space_group": "P2_1/c", "cell": {"a": 5.64, "b": 5.748, "c": 9.817, "beta": 124.78}, "sites": [["Na", "4e", 0.2568, 0.0358, 0.7495], ["Y", "2a", 0, 0, 0], ["Os", "2d", 0.5, 0, 0.5], ["O", "4e", 0.1893, 0.0242, 0.2722], ["O", "4e", 0.2678, 0.685, 0.0408], ["O", "4e", 0.3656, 0.2276, 0.0458]]}}, "notes_on_the_results": {"notes": ["Through its 8 O, Na shares faces with 1 Y and 1 Os, edges with 4 Na, 2 Y and 2 Os, and corners with 6 Na, 1 Y and 1 Os. Through its 6 O, Y shares faces with 2 Na, edges with 4 Na, and corners with 2 Na and 6 Os. Through its 6 O, Os shares faces with 2 Na, edges with 4 Na, and corners with 2 Na and 6 Y.", "The magnetic order is undecided, since the lowest states are too close to rank with confidence."]}, "run_times": {"relaxation_and_ground_state": ["The learned potential PET-MAD, first guess at the structure, which DFT may not use (20 atoms): 10 s on 4 vCPUs (AMD EPYC).", "r²SCAN single point, 2 runs (20 atoms): 18 s (72 k-points, light settings) and 29 s (36 k-points, spin-polarised) on 4 vCPUs (Intel Xeon).", "r²SCAN single point, 18 runs (spin-polarised): from 5 s (20 atoms, 72 k-points, light settings) to 2.2 min (40 atoms, 240 k-points) on 16 vCPUs, summing to 13 min.", "r²SCAN relaxation, 4 runs (spin-polarised): from 32 s (20 atoms, 150 k-points, 6 steps) to 2.5 min (40 atoms, 80 k-points, 5 steps) on 16 vCPUs, summing to 5.8 min.", "r²SCAN single point with band energies (40 atoms, 240 k-points, bands at 162 k-points, spin-polarised): 3.7 min on 16 vCPUs (Intel Xeon).", "r²SCAN single point with density of states (40 atoms, 45 k-points, 360-point k-mesh for the density of states, spin-polarised): 79 s on 16 vCPUs (Intel Xeon).", "r²SCAN+SOC single point with density of states (40 atoms, 45 k-points, 360-point k-mesh for the density of states): 4.9 min on 16 vCPUs (Intel Xeon).", "Together these used 7.7 vCPU-hours."]}}